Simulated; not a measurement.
{"formula": "Ge0.633Pt0.367Te", "space_group": "Fm-3m", "property": "random alloy", "of": {"alloy": "Ge1-xPtxTe", "x": 0.367}, "method": {"name": "r²SCAN+rVV10 on a special quasirandom cell of 60 atoms, at 0 K and without the entropy of mixing", "program": "Our DFT code, and icet 4.0 for the arrangement", "known_error": "We have no test on such alloys, and in our tests on eight alloys of two metals, the mixing energy missed the measured or fitted one by 17 meV per atom on average, and by 48 in Cu–Au."}, "notes": ["The distances are means over each shared site's 6 nearest atoms.", "The formation energy is relative to diamond Ge, fcc Pt and trigonal Te."], "caution": "Some of these results are doubtful; see the notes after them.", "values": {"mixing_energy_meV_per_atom": 34.5, "interaction_parameter_eV_per_shared_site": 0.297, "formation_energy_eV_per_atom": -0.07, "density_g_per_cm3": 8.61, "volume_Å3_per_atom": 23.63, "volume_above_vegards_law_percent": -4.7, "mean_nearest_neighbour_distances_Å": {"Ge–Te": 2.92, "Pt–Te": 2.8}}, "structure": {"cell": {"a": 5.74}, "sites": [[{"Ge": 0.633, "Pt": 0.367}, "4a", 0, 0, 0], ["Te", "4b", 0.5, 0.5, 0.5]], "relaxed_in": "r²SCAN+rVV10", "starting_structure": "one between the relaxed GeTe and PtTe, both begun in the structure of GeTe, which is a calculated one from the Materials Project"}, "ground_state": {"method": "r²SCAN+rVV10", "program": "our DFT code", "energy_above_hull_meV_per_atom": 228}, "repeats": [{"of": "a random alloy's supercell", "report": ["VASP and our DFT code each calculated the alloy's cell and its end members' again in r²SCAN+rVV10, with the atoms held. The cell had fewer k-points than for its values, whose error the two codes share.", "VASP's mixing energy is 0.8 meV per atom lower, and its forces on the cell differ by up to 0.01 eV/Å."], "run_times": {"this_calculation": ["Our DFT code, r²SCAN+rVV10 single point (60 atoms, 36 k-points): 3.8 min on 16 vCPUs (Intel Xeon).", "Our DFT code, r²SCAN+rVV10 single point (2 atoms, 17×17×17 k-mesh): 15 s on 4 vCPUs (Intel Xeon).", "Our DFT code, r²SCAN+rVV10 single point (2 atoms, 9×9×9 k-mesh): 7 s on 4 vCPUs (AMD EPYC)."]}}], "notes_on_the_results": {"notes": ["Those differ slightly, which adds to the error of any difference between the runs, and can by itself fail a check.", "The cell has no gap in r²SCAN+rVV10, so HSE06 wasn't run.", "Among measured and predicted phases the hull is of PtGeTe (Pbca), GeTe (R-3m) and Te, and lies 193 meV per atom below the end members in this structure, from which the mixing energy is taken.", "The mixing energy takes the end members on their usual meshes, and would be 33.9 meV per atom with them on the cell's own k-points. In our tests on small cells of metals, the k-points left errors of up to 4 meV per atom in the mixing energy.", "Neither end member was found to have moments, and the cell was calculated without spin. Another cell, which was started with parallel spins on Pt, gave a mixing energy of 34.5 meV per atom, at x = 0.367.", "The structure is the supercell's average, in GeTe's symmetry, and the atoms lie up to 0.27 Å from its sites. A learned potential took the relaxation's first steps, and DFT finished it."]}, "run_times": {"this_property": ["Our DFT code, r²SCAN+rVV10 single point, 2 runs (2 atoms): 4 s (196 k-points, spin-polarised) and 5 s (6×6×6 k-mesh) on 4 vCPUs (Intel Xeon).", "Our DFT code, r²SCAN+rVV10 relaxation, 2 runs (2 atoms): 7 s (7×7×7 k-mesh, 8 steps) and 7 s (9×9×9 k-mesh, 6 steps) on 4 vCPUs (Intel Xeon 6975P-C).", "Our DFT code, r²SCAN+rVV10 single point with band energies, 3 runs (2 atoms, 432 k-points): from 7 s (bands at 11 k-points) to 11 s (bands at 249 k-points) on 4 vCPUs, summing to 26 s.", "Our DFT code, r²SCAN+rVV10+SOC single point with band energies (2 atoms, 6×6×6 k-mesh, bands at 10 k-points): 8 s on 4 vCPUs (Intel Xeon Platinum 8259CL).", "The learned potential PET-MAD, first guess at the structure, which DFT may not use (2 atoms): 9 s on 4 vCPUs (AMD EPYC).", "Our DFT code, r²SCAN+rVV10 single point, 7 runs (2 atoms): from 5 s (6×6×6 k-mesh, spin-polarised) to 35 s (2,400 k-points) on 4 vCPUs (Intel Xeon), summing to 94 s.", "Our DFT code, r²SCAN+rVV10 single point, 2 runs (60 atoms, 80 k-points): 4.5 to 5.3 min each on 16 vCPUs (Intel Xeon).", "Our DFT code, r²SCAN+rVV10 relaxation, 4 runs (2 atoms): from 9 s (1,024 k-points, 3 steps) to 17 s (13×13×13 k-mesh, 4 steps) on 4 vCPUs (Intel Xeon), summing to 52 s.", "Our DFT code, r²SCAN+rVV10 relaxation, 2 runs: 7 s (2 atoms, 17×17×17 k-mesh, 4 steps) and 7.5 min (60 atoms, 36 k-points, 7 steps) on 16 vCPUs.", "Our DFT code, r²SCAN+rVV10 single point with band energies (2 atoms, 1,024 k-points, bands at 505 k-points): 10 s on 4 vCPUs (Intel Xeon).", "The learned potential PET-OMat, relaxations of the shaken end members, with the choice of their supercell (60 atoms): 16 s on 4 vCPUs (Intel Xeon).", "icet and the learned potential PET-OMat, search for a special quasirandom structure, and its relaxation to start DFT from (60 atoms): 36 s on 4 vCPUs (Intel Xeon).", "Our DFT code, r²SCAN+rVV10 relaxation, unconverged (60 atoms, 36 k-points, spin-polarised, 6 steps): 1.7 h on 16 vCPUs (AMD EPYC).", "Our DFT code, r²SCAN+rVV10 relaxation, 2 runs (60 atoms, 36 k-points, spin-polarised, 5 steps): 78 min to 2.6 h each on 16 vCPUs.", "Together these used 94 vCPU-hours.", "Of these, the runs added for a random alloy's supercell (methods run: r²SCAN+rVV10, a learned potential) used 94 vCPU-hours.", "A calculation may also rest on runs that weren't added for it.", "Its runs, timed or not, include those on its pure end members."]}}